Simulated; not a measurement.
{"formula": "BaGaF5", "space_group": "P2_12_12_1", "property": "large polarons", "method": {"name": "r²SCAN, by Fröhlich's model and Feynman's solution of it, from the band masses, the Born charges and the vibrations at Γ", "program": "dft", "known_error": "In our tests on six simple semiconductors and halides, the electrons' coupling lay within 20% of the value that follows from measurements in five (listed by Devreese, arXiv:cond-mat/0004497) and was half of it in CuCl (whose measured phonon we took from memory), and holes, edges of d or f bands and compounds of Pb, Bi or Po weren't tested."}, "notes": ["Masses are in electron masses, at the polar phonons' energy from each band edge, and α is the Fröhlich coupling. The model leaves out short-range forces, which can trap a carrier whatever its α.", "Here k is in the reciprocal vectors of the cell that is given.", "The remaining notes are on the crystal's structure and ground state.", "The gap of a halide in r²SCAN is typically 25 to 35% too narrow, by our tests."], "caution": "The crystal's structure or ground state is in some doubt; see the notes after the results.", "values": {"electron_frohlich_coupling": 4.64, "electron_polaron_binding_meV": 197, "electron_polaron_mass_m_e": 1.9, "hole_frohlich_coupling": null, "hole_polaron_binding_meV": null, "hole_polaron_mass_m_e": null, "mean_longitudinal_polar_phonon_meV": 40}, "structure": {"cell": {"a": 4.93, "b": 5.679, "c": 13.933}, "sites": [["Ba", "4a", 0.2243, 0.1561, 0.1586], ["Ga", "4a", 0.1802, 0.1428, 0.4152], ["F", "4a", 0.0158, 0.8619, 0.002], ["F", "4a", 0.0356, 0.8945, 0.4846], ["F", "4a", 0.1189, 0.648, 0.1701], ["F", "4a", 0.1612, 0.0731, 0.8295], ["F", "4a", 0.1905, 0.6018, 0.8447]], "relaxed_in": "r²SCAN", "starting_structure": "a measured one from the Crystallography Open Database"}, "ground_state": {"method": "r²SCAN", "program": "dft", "energy_above_hull_meV_per_atom": 0, "magnetic_order": "none"}, "notes_on_the_results": {"notes": ["ε∞ is 2.33 and ε₀ is 9.02, and 1/ε∞ − 1/ε₀, as a mean over directions, is 0.318. The longitudinal polar modes that screen most lie between 18 and 72 meV. One mean stands for them only roughly.", "Electrons, at Γ: the conductivity mass is 0.58, and α uses ⟨√m⟩² = 0.58. Summed over the polar modes, α is 4.64, and with a mean phonon of 40 meV the length √(ħ/2mω) is 12.9 Å. The polaron is bound by 197 meV, and its mass is 1.9.", "Holes, at the zone-boundary point k = (0, 0, 0.5): their bands are flat in some direction, so they have no mass, and the model doesn't apply.", "The remaining notes are on the crystal's structure and ground state.", "Learned potentials relaxed some other structures of this formula and put them higher, and DFT didn't calculate them, so one may still be lower."]}, "run_times": {"this_property": ["r²SCAN DFPT Γ-point phonons, permittivity and Born charges with their ground state (28 atoms, 24 k-points, further k-points of its own for the field's response): 1.9 min on 16 vCPUs (AMD EPYC).", "r²SCAN single point with band energies, 2 runs (28 atoms, 24 k-points, bands at 56 k-points): 27 to 29 s each on 16 vCPUs (AMD EPYC).", "Together these used 46 vCPU-minutes."]}}